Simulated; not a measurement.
{"formula": "BaTiF6", "space_group": "R-3m", "property": "point defect", "of": {"defect": "Al on Ti's site"}, "method": {"name": "HSE06 supercell at one k-point, with the atoms held where r²SCAN left them after a search in PBEsol, and corrected for its size", "program": "VASP 6.6.1, with our DFT code for the band gap and the permittivities, and pydefect 0.10.1 for the correction", "known_error": "Only two deep acceptors' levels were checked, which were 0.06 and 0.13 eV deeper than measured; it binds localised holes less deeply than our study in r²SCAN, by up to 2 eV in the widest gaps."}, "notes": ["Charges from +1 to −1 were calculated, in a supercell of 64 atoms whose images lie 9.8 Å apart. There, at one mean-value k-point, away from Γ, VASP relaxed nine defect structures with PBEsol, and then, with r²SCAN, the best at each charge that the defect held. A relaxation stops, often at its first step in the second functional, once it is predicted to gain under 4 meV more in the first or 8 meV in the second, and that gain is counted. One that runs out of steps may have up to 50 meV left. The size correction (after Kumagai and Oba) uses a static permittivity of 9.7 to 12.2 by axis.", "Only the nearest neighbours are listed, so longer bonds may be left out.", "The remaining notes are on the crystal's structure and ground state.", "The gap of a halide in r²SCAN is typically 25 to 35% too narrow, by our tests."], "caution": "Some of these results are doubtful; see the notes after them.", "structure": {"cell": {"a": 7.408, "c": 7.224}, "sites": [["Ba", "3a", 0, 0, 0], ["Ti", "3b", 0, 0, 0.5], ["F", "18h", 0.1163, 0.8837, 0.6562]], "relaxed_in": "r²SCAN", "starting_structure": "a calculated one from the Materials Project"}, "values": {"host_band_gap_eV": 6.71, "stable_charges": [0, -1], "further_charges_may_be_stable": true, "transition_levels": [{"charges": "0/-1", "above_valence_band_eV": 1.43, "below_conduction_band_eV": 5.28}]}, "ground_state": {"method": "r²SCAN", "program": "our DFT code", "energy_above_hull_meV_per_atom": 0, "magnetic_order": "none"}, "notes_on_the_results": {"notes": ["VASP then ran HSE06 on two of the defect's structures and on the perfect cell, with the atoms held. Those are the states that were stable in r²SCAN or might become so, and the hybrid hasn't tested any other charge. The valence-band top is the perfect cell's highest level, moved by r²SCAN's step from its k-point to the true top, and the gap of 6.7 eV is HSE06's by our DFT code.", "As the Fermi level rises through the gap, the defect's charge goes from 0 to −1. (0/−1) lies 1.43 eV above the valence-band top and 5.28 eV below the conduction-band bottom. No positive state was found to be stable in the gap (but no starting structure put a second hole into the first one's distortion).", "Counting from the valence-band top, the study from r²SCAN's energies, in the same gap, has (0/−1) at 2.80 eV. That study's energy at a charge of 0 isn't plain r²SCAN's, whose self-interaction tends to spread a carrier. The trapped hole's energy is taken from its orbital, as calculated in the same structure without that carrier.", "At a charge of −1, it has 6 F at 1.82 Å, where Ti had 6 F at 1.87 Å. At a charge of 0, with one unpaired electron and 97% of the atoms' spin on two F, it has 6 F at 1.75 to 1.89 Å, where Ti had 6 F at 1.87 Å.", "With self-interaction taken out, the study in r²SCAN traps a hole 2.80 eV from the valence-band top, at a charge of 0. Methods can differ by half an eV or more on such a carrier, even on one structure.", "HSE06 often makes so wide a gap too narrow, by a few tenths of an eV or, in the widest, by over 2 eV, so levels may lie further from one edge or both than is given, and one just inside the true gap may be missed."]}, "run_times": {"this_property": ["Our DFT code, r²SCAN single point (8 atoms, 100 k-points): 6 s on 4 vCPUs (AMD EPYC).", "Our DFT code, HSE06 single point with band energies (8 atoms, 54 k-points, bands at 1 k-point): 15 s on 16 vCPUs (AMD EPYC).", "Our DFT code, r²SCAN single point with band energies (8 atoms, 160 k-points, bands at 4 k-points): 6 s on 4 vCPUs (AMD EPYC).", "Our DFT code, r²SCAN DFPT Γ-point phonons, permittivity and Born charges with their ground state (8 atoms, 100 k-points, further k-points of its own for the field's response): 16 s on 16 vCPUs (AMD EPYC).", "pydefect, finite-size charge corrections, 16 runs: 2 to 3 s each on 4 vCPUs (AMD EPYC), summing to 43 s.", "Its runs, timed or not, include those on the perfect crystal, and the semilocal search for the defect's structures."]}}